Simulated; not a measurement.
{"formula": "K2Sc2Bi2S", "space_group": "I4/mmm", "property": "Bader charges", "method": {"name": "r²SCAN+rVV10, with Bader's analysis of the density", "program": "our DFT code", "known_error": "In our tests on over 100 crystals, our DFT code's and VASP's mean charges of an element differed by 0.01 e in the median, and by about 0.3 e at most, in perchlorates, where our DFT code's match a calculation with all the electrons."}, "notes": ["A Bader charge is not an oxidation state: in a salt it's usually smaller, and in an alloy it also counts how the atoms share the space.", "Our own script averages the atoms' charges, and gives any maximum of the density on a bond between two like atoms of a non-metal or metalloid to those atoms.", "Electrons between the atoms, as in an electride, count as an atom's unless the density has a maximum there.", "The values leave out spin–orbit coupling."], "values": {"mean_charges_e": {"K": 0.75, "Sc": 1.6, "Bi": -1.6, "S": -1.51}, "mean_basin_volumes_Å3": {"K": 24.4, "Sc": 12.4, "Bi": 58.1, "S": 26.6}}, "structure": {"cell": {"a": 4.932, "c": 17.803}, "sites": [["K", "4e", 0, 0, 0.1794], ["Sc", "4c", 0, 0.5, 0], ["Bi", "4e", 0, 0, 0.3883], ["S", "2a", 0, 0, 0]], "relaxed_in": "r²SCAN+rVV10", "starting_structure": "a calculated one from the Alexandria database"}, "ground_state": {"method": "r²SCAN+rVV10", "program": "our DFT code", "energy_above_hull_meV_per_atom": 0, "magnetic_order": "none"}, "notes_on_the_results": {"notes": ["The remaining notes are on the crystal's structure and ground state.", "Spin–orbit coupling takes the ground state's density of states at the Fermi level from 0.18 to 0.08 per eV per atom."]}, "run_times": {"this_property": ["Our DFT code, r²SCAN+rVV10 single point with Bader charges (7 atoms, 392 k-points): 22 s on 4 vCPUs (AMD EPYC)."]}}